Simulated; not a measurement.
{"formula": "C15H13ClO4", "space_group": "P-1", "property": "spin–orbit splittings at the band edges", "method": {"name": "r²SCAN with spin–orbit coupling", "program": "dft", "known_error": "In our tests on 11 semiconductors with no atom heavier than tellurium, r²SCAN's split-off energies were typically 5% under the measured ones (in Carrier and Wei, arXiv:cond-mat/0403409), while its gaps are usually too narrow, and its spin splittings have had only one test against measurement (Sakano et al., arXiv:1205.3005)."}, "notes": ["The bands, and so the gap, were made self-consistent with spin–orbit coupling, with no atom moved.", "The crystal has an inversion, which with time reversal keeps every level twofold, so no band's spins are split.", "Coordinates of k are in the reciprocal axes of the conventional cell.", "The remaining notes are on the crystal's structure and ground state.", "In a crystal of molecules, the gap in r²SCAN+rVV10 was typically 35 to 45% narrower than by G₀W₀ in our tests."], "values": {"r²SCAN_gap_without_the_coupling_eV": 2.72, "r²SCAN_gap_with_the_coupling_eV": 2.72, "valence_top_at": "zone-boundary point k = (−0.5, 0.5, 0.5)", "conduction_bottom_at": "zone-boundary point k = (0, 0.5, −0.5)", "valence_spin_splitting_meV": 0, "valence_spin_splitting_coefficient_α_eV_Å": 0, "conduction_spin_splitting_meV": 0, "conduction_spin_splitting_coefficient_α_eV_Å": 0}, "structure": {"cell": {"a": 7.807, "b": 9.169, "c": 9.827, "alpha": 102.44, "beta": 105.3, "gamma": 105.5}, "sites": [["C", "2i", 0.0281, 0.128, 0.3529], ["C", "2i", 0.0465, 0.3067, 0.8959], ["C", "2i", 0.0972, 0.83, 0.1992], ["C", "2i", 0.1249, 0.3279, 0.0592], ["C", "2i", 0.1511, 0.4893, 0.7383], ["C", "2i", 0.156, 0.4473, 0.8685], ["C", "2i", 0.1764, 0.9588, 0.1417], ["C", "2i", 0.1895, 0.859, 0.3587], ["C", "2i", 0.2293, 0.132, 0.3798], ["C", "2i", 0.272, 0.6355, 0.7476], ["C", "2i", 0.2831, 0.4895, 0.1313], ["C", "2i", 0.2881, 0.5539, 0.0056], ["C", "2i", 0.3727, 0.2896, 0.4812], ["C", "2i", 0.3968, 0.7437, 0.8839], ["C", "2i", 0.4037, 0.7009, 0.0116], ["H", "2i", 0.001, 0.1452, 0.4572], ["H", "2i", 0.0087, 0.2241, 0.3089], ["H", "2i", 0.012, 0.3181, 0.106], ["H", "2i", 0.0515, 0.4106, 0.6321], ["H", "2i", 0.0749, 0.9834, 0.7264], ["H", "2i", 0.1742, 0.2298, 0.0746], ["H", "2i", 0.2567, 0.5684, 0.218], ["H", "2i", 0.2677, 0.6692, 0.6478], ["H", "2i", 0.3484, 0.3172, 0.5865], ["H", "2i", 0.3559, 0.3813, 0.4296], ["H", "2i", 0.4199, 0.4791, 0.1836], ["H", "2i", 0.4872, 0.8593, 0.891], ["H", "2i", 0.5151, 0.2857, 0.501], ["O", "2i", 0.1751, 0.9466, 0.0163], ["O", "2i", 0.2103, 0.7577, 0.4168], ["O", "2i", 0.2642, 0.0121, 0.446], ["O", "2i", 0.2692, 0.1048, 0.2445], ["Cl", "2i", 0.4457, 0.1665, 0.8167]], "relaxed_in": "r²SCAN+rVV10", "starting_structure": "a measured one from the Crystallography Open Database"}, "ground_state": {"method": "r²SCAN+rVV10", "program": "dft", "energy_above_hull_meV_per_atom": 211, "magnetic_order": "none"}, "notes_on_the_results": {"notes": ["Without the coupling, neither edge is a threefold level that lies clear of the other bands, so no split-off energy is given."]}, "run_times": {"this_property": ["r²SCAN single point, 2 runs (66 atoms): 9 s (18 k-points) and 29 s (80 k-points) on 16 vCPUs (Intel Xeon).", "r²SCAN single point with band energies, 2 runs (66 atoms, 18 k-points): 31 s (bands at 77 k-points) and 39 s (bands at 59 k-points) on 16 vCPUs (Intel Xeon).", "r²SCAN+SOC single point with band energies (66 atoms, 18 k-points, with a search for the band edges over many further k-points): 24 s on 16 vCPUs (AMD EPYC).", "Together these used 35 vCPU-minutes."]}}